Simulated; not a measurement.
{"material": "amorphous Si₆₆Al₁₉Ti₉Mg₆ oxide", "family": "silicate, aluminate and oxynitride glasses", "design": {"Al": 19, "Mg": 6, "Sr": 0, "La": 0, "Y": 0, "Sc": 0, "Ta": 0, "Ti": 9, "nitrogen": 0}, "nominal_atomic_percent": {"Si": 23.2, "Al": 6.68, "Ti": 3.16, "Mg": 2.11, "O": 64.85}, "method": "A learned potential (a NEP fitted to r²SCAN) cooled 16 melts of about 400 atoms from 3848 K at 7 K/ps in LAMMPS. Anions were kept from pairing in the melts, and any percentage of N in the name is of the anions. The densities and neighbours are the potential's, at 300 K, over the 16 that stayed amorphous. The mean coordination counts the anions around a cation, which lie within 2.4 Å of Al, 2.7 Å of Mg, 2.1 Å of Si and 2.55 Å of Ti. The neighbours are counted in the same way. The rest are means over small cells, which the potential quenched faster. r²SCAN in the DFT code relaxed the atoms without spin, in a cell whose volume the potential had set, and HSE06 was run on the result. A gap lies between a cell's highest filled and lowest empty levels at Γ, so tail and defect states count. The formation energy is from the elements' crystals and O₂ and N₂ molecules, with no correction. The quench is many orders of magnitude faster than any real melt's, and the glass has no hydrogen or pores, so a deposited film may be denser or lighter. This composition may crystallise or unmix when it is really melted.", "check_against_measurements": {"summary": "This method's density was compared with 56 measurements on bulk silicate, aluminate and oxynitride glasses, of which 23 were new after the potential's last refit. It was 4% low on average and 11% low at worst, in the only glass with Ta, and a change between two glasses was off by 3.7% (root mean square). Only one glass had Ti, and every one with nitrogen also had Mg, Sr, Sc, Y or La. The number density is the same quantity over the known mean mass, so it has the same errors. No deposited film was compared, and nor was any gap, formation energy or coordination number.", "properties": {"density": {"bar": "met", "least_change_taken_as_resolved": "8%"}, "number density": {"bar": "met", "least_change_taken_as_resolved": "8%"}}}, "density_g_per_cm3": {"mean": 2.367, "standard_error": 0.011}, "atoms_per_nm3": {"mean": 68.797, "standard_error": 0.329}, "mean_coordination": {"mean": 4.107, "standard_error": 0.009}, "formation_energy_ev_per_atom": {"mean": -2.965, "standard_error": 0.006}, "r2scan_gap_ev": {"mean": 3.268, "standard_error": 0.11}, "hse06_gap_ev": {"mean": 4.6, "standard_error": 0.123}, "each_glass_density_g_per_cm3": [2.362, 2.449, 2.334, 2.325, 2.317, 2.371, 2.448, 2.346, 2.351, 2.346, 2.364, 2.307, 2.392, 2.416, 2.414, 2.329], "neighbours": {"Al": {"O": {"number": 4.072, "distance_angstrom": 1.781}}, "Mg": {"O": {"number": 4.852, "distance_angstrom": 2.12}}, "Si": {"O": {"number": 4.001, "distance_angstrom": 1.627}}, "Ti": {"O": {"number": 4.455, "distance_angstrom": 1.889}}}, "small_cells": {"asked": 6, "relaxed": 6, "with_hse06": 6, "whose_relaxation_ended_early": 0, "with_crystalline_order": 0}, "run_times": ["a learned potential's quench at 7 K/ps in LAMMPS, 4 melts to a run, 4 runs (398 to 401 atoms): 3,956 to 4,018 s each on 4 vCPUs (AMD EPYC).", "a learned potential's quench of 6 small cells in LAMMPS (82 atoms): 204 s on 4 vCPUs (AMD EPYC).", "r²SCAN relaxation, 6 runs (80 to 83 atoms): 20 to 87 s each on 16 vCPUs (AMD EPYC).", "r²SCAN single point, 6 runs (80 to 83 atoms): 7 to 14 s each on 16 vCPUs (AMD EPYC, Intel Xeon).", "HSE06 single point, 6 runs (80 to 83 atoms): 19 to 29 s each on 16 vCPUs (AMD EPYC, Intel Xeon)."]}